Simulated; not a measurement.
{"formula": "Ti6Ni16Ge7", "space_group": "Fm-3m", "property": "optical response and colour of a metal", "method": {"name": "r²SCAN", "program": "dft", "known_error": "In our tests on 21 metals, its reflectance near 633 nm missed the measured one by 4 percentage points in the median, but by 19 to 28 in copper, TiN and AuAl₂, and in an earlier test by 38 in VN."}, "notes": ["The spectrum is that of independent particles, without local fields or spin–orbit coupling. The free electrons' damping isn't calculated, but taken as 0.1 eV. The transitions between bands are smeared by 0.1 eV, and their lifetimes, which would smooth peaks and dips, are left out.", "A reflectance is a flat surface's at normal incidence, and the colour is that of its mirror reflection in daylight. They and ε are means over polarisations. The film is free-standing and has that mean ε, and the sunlight is AM1.5G. The sphere is far smaller than the wavelength, and a value for a range is a mean over photon energy. The dip is the lowest clear local minimum from 390 to 750 nm, and its place is only rough.", "The lowest plasmon is taken as the first energy at which ε₁ rises through zero with an ε₂ under 2, or under 5 if that zero is sharp. The strongest peak of energy loss can lie far higher. Over 8 eV ε₁ often grazes zero, so the plasmon can be many eV wide, and another zero could have counted. Its energy hasn't been tested against measurement."], "values": {"unscreened_plasma_energy_of_free_electrons_eV": 2.01, "lowest_plasmon_eV": 19.05, "interband_onset_eV": null, "reflectance_percent": {"450 nm": 53, "550 nm": 53, "633 nm": 58, "650 nm": 59}, "permittivity_at_633_nm": {"ε1": -2.6, "ε2": 23}, "dip_in_reflectance": {"wavelength_nm": 470, "reflectance_percent": 52}, "interband_ε2": {"0.5 eV": 108, "0.75 eV": 68, "1 eV": 34, "1.25 eV": 28, "1.5 eV": 29, "2 eV": 22, "3 eV": 18, "5 eV": 7.3}, "plasmonic_quality_−ε1/ε2_at_633_nm": 0.11, "colour_CIELAB": {"L*": 79, "a*": 3, "b*": 1, "C*": 3}, "sunlight_absorbed_by_an_opaque_piece_percent": 40, "daylight_through_a_10_nm_film_percent": 22, "absorption_of_a_small_sphere_in_water_um2_per_um3": {"400 to 700 nm": 13, "700 to 1350 nm": 4.8}, "mean_interband_ε2_from_800_to_2500_nm": 48}, "structure": {"cell": {"a": 11.29}, "sites": [["Ti", "24e", 0.2987, 0, 0], ["Ni", "32f", 0.1182, 0.1182, 0.1182], ["Ni", "32f", 0.3344, 0.3344, 0.3344], ["Ge", "4a", 0, 0, 0], ["Ge", "24d", 0, 0.25, 0.25]], "relaxed_in": "r²SCAN", "starting_structure": "a calculated one from the Materials Project"}, "ground_state": {"method": "r²SCAN", "program": "dft", "energy_above_hull_meV_per_atom": 30, "magnetic_order": "none"}, "notes_on_the_results": {"notes": ["The mean ε₁ first rises through zero at 0.21 eV, but with an ε₂ of 223 that is too damped to count as a plasmon. The lowest zero that is sharp, or has little loss, is the plasmon at 19.05 eV.", "The mean ε₂ of the transitions between bands is already over 1 at 0.3 eV, the lowest energy that is looked at, so no onset is given. A clear window, in which it stays under 1 just above the plasmon, is looked for only where the plasmon lies under 5 eV.", "The absorption of a small sphere of it in water has no strong, clear peak between 0.5 and 5 eV, but rises to 59 μm² per μm³ by 5 eV. The sphere's plasmon needs ε₁ near −3.5 and a small ε₂."]}, "run_times": {"this_property": ["r²SCAN single point with independent-particle optics (29 atoms, 6×6×6 k-mesh, 455 bands, k·p interpolation between the k-points): 4.2 min on 4 vCPUs (AMD EPYC)."]}}